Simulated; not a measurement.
{"formula": "MgV2O4", "space_group": "P1", "property": "electric field gradients and quadrupole couplings", "method": {"name": "r²SCAN+U (U = 1 eV on V)", "program": "dft", "known_error": "In our tests on 74 crystals, none a known magnet or with a U, 83 quadrupole couplings lay typically 10% from the measured ones, but small ones can be far off, and in four salts with nearly degenerate d orbitals Fe's Mössbauer splittings were mostly 1.6 to 3 times too large."}, "notes": ["The gradients are for atoms at rest. Vzz is the tensor's principal value of largest size. A coupling is the size of eQVzz/h, for the isotope's tabulated quadrupole moment Q (Stone, IAEA, INDC(NDS)-0833, 2021). A site's number counts its element's sites in the structure's order.", "The gradients are those of the magnetic state, whose order, uneven filling of the orbitals or slight distortion can give a site a gradient or an asymmetry that the structure's symmetry forbids. Where it makes a site's atoms differ, the largest is given. An NQR line leaves out the hyperfine field of that order, which would split it.", "The remaining notes are on the crystal's structure and ground state.", "In our tests on oxides, the gap in r²SCAN with a U missed measured ones by 0.5 eV on average, and was about as often too wide as too narrow.", "r²SCAN+U can choose the wrong magnetic order, or give one to a crystal that really has none.", "With a U, an order of the d orbitals can distort a crystal far more than it really does."], "caution": "Some of these results are doubtful; see the notes after them.", "values": {"sites": {"Mg1": {"Vzz_1e21_V_per_m2": 0.51, "asymmetry": 0.86, "isotope": "25Mg", "quadrupole_coupling_size_MHz": 2.47, "highest_NQR_line_MHz": 0.668}, "Mg2": {"Vzz_1e21_V_per_m2": -0.49, "asymmetry": 0.29, "isotope": "25Mg", "quadrupole_coupling_size_MHz": 2.34, "highest_NQR_line_MHz": 0.692}, "Mg3": {"Vzz_1e21_V_per_m2": 0.114, "asymmetry": 0.85, "isotope": "25Mg", "quadrupole_coupling_size_MHz": 0.55, "highest_NQR_line_MHz": 0.149}, "Mg4": {"Vzz_1e21_V_per_m2": 0.2, "asymmetry": 0.67, "isotope": "25Mg", "quadrupole_coupling_size_MHz": 0.978, "highest_NQR_line_MHz": 0.273}, "Mg5": {"Vzz_1e21_V_per_m2": -0.24, "asymmetry": 0.87, "isotope": "25Mg", "quadrupole_coupling_size_MHz": 1.15, "highest_NQR_line_MHz": 0.311}, "Mg6": {"Vzz_1e21_V_per_m2": -0.48, "asymmetry": 0.76, "isotope": "25Mg", "quadrupole_coupling_size_MHz": 2.33, "highest_NQR_line_MHz": 0.642}, "Mg7": {"Vzz_1e21_V_per_m2": 0.099, "asymmetry": 0.62, "isotope": "25Mg", "quadrupole_coupling_size_MHz": 0.476, "highest_NQR_line_MHz": 0.134}, "Mg8": {"Vzz_1e21_V_per_m2": 0.29, "asymmetry": 0.69, "isotope": "25Mg", "quadrupole_coupling_size_MHz": 1.41, "highest_NQR_line_MHz": 0.394}, "V1": {"Vzz_1e21_V_per_m2": -7.23, "asymmetry": 0.67, "Vzz_axis": "at 71° to its shortest bond (to O)", "isotope": "51V", "quadrupole_coupling_size_MHz": 9.1, "highest_NQR_line_MHz": 1.86}, "V2": {"Vzz_1e21_V_per_m2": -0.95, "asymmetry": 0.57, "Vzz_axis": "at 63° to its shortest bond (to O)", "isotope": "51V", "quadrupole_coupling_size_MHz": 1.2, "highest_NQR_line_MHz": 0.248}, "V3": {"Vzz_1e21_V_per_m2": -6.93, "asymmetry": 0.55, "Vzz_axis": "at 67° to its shortest bond (to O)", "isotope": "51V", "quadrupole_coupling_size_MHz": 8.71, "highest_NQR_line_MHz": 1.81}, "V4": {"Vzz_1e21_V_per_m2": -0.82, "asymmetry": 0.49, "Vzz_axis": "at 41° to its shortest bond (to O)", "isotope": "51V", "quadrupole_coupling_size_MHz": 1.03, "highest_NQR_line_MHz": 0.216}, "V5": {"Vzz_1e21_V_per_m2": 0.33, "asymmetry": 0.52, "Vzz_axis": "at 33° to its shortest bond (to O)", "isotope": "51V", "quadrupole_coupling_size_MHz": 0.421, "highest_NQR_line_MHz": 0.088}, "V6": {"Vzz_1e21_V_per_m2": -7.11, "asymmetry": 0.45, "Vzz_axis": "at 82° to its shortest bond (to O)", "isotope": "51V", "quadrupole_coupling_size_MHz": 8.94, "highest_NQR_line_MHz": 1.87}, "V7": {"Vzz_1e21_V_per_m2": -6.68, "asymmetry": 0.6, "Vzz_axis": "at 85° to its shortest bond (to O)", "isotope": "51V", "quadrupole_coupling_size_MHz": 8.4, "highest_NQR_line_MHz": 1.73}, "V8": {"Vzz_1e21_V_per_m2": -6.44, "asymmetry": 0.46, "Vzz_axis": "at 81° to its shortest bond (to O)", "isotope": "51V", "quadrupole_coupling_size_MHz": 8.1, "highest_NQR_line_MHz": 1.7}, "V9": {"Vzz_1e21_V_per_m2": -7.21, "asymmetry": 0.19, "Vzz_axis": "at 78° to its shortest bond (to O)", "isotope": "51V", "quadrupole_coupling_size_MHz": 9.07, "highest_NQR_line_MHz": 1.94}, "V10": {"Vzz_1e21_V_per_m2": -0.9, "asymmetry": 0.89, "Vzz_axis": "at 53° to its shortest bond (to O)", "isotope": "51V", "quadrupole_coupling_size_MHz": 1.13, "highest_NQR_line_MHz": 0.222}, "V11": {"Vzz_1e21_V_per_m2": -7.05, "asymmetry": 0.64, "Vzz_axis": "at 74° to its shortest bond (to O)", "isotope": "51V", "quadrupole_coupling_size_MHz": 8.86, "highest_NQR_line_MHz": 1.82}, "V12": {"Vzz_1e21_V_per_m2": -0.92, "asymmetry": 0.37, "Vzz_axis": "at 63° to its shortest bond (to O)", "isotope": "51V", "quadrupole_coupling_size_MHz": 1.16, "highest_NQR_line_MHz": 0.244}, "V13": {"Vzz_1e21_V_per_m2": -0.34, "asymmetry": 0.37, "Vzz_axis": "at 41° to its shortest bond (to O)", "isotope": "51V", "quadrupole_coupling_size_MHz": 0.428, "highest_NQR_line_MHz": 0.09}, "V14": {"Vzz_1e21_V_per_m2": -7.7, "asymmetry": 0.23, "Vzz_axis": "at 85° to its shortest bond (to O)", "isotope": "51V", "quadrupole_coupling_size_MHz": 9.68, "highest_NQR_line_MHz": 2.06}, "V15": {"Vzz_1e21_V_per_m2": -7.11, "asymmetry": 0.22, "Vzz_axis": "at 62° to its shortest bond (to O)", "isotope": "51V", "quadrupole_coupling_size_MHz": 8.93, "highest_NQR_line_MHz": 1.91}, "V16": {"Vzz_1e21_V_per_m2": -6.75, "asymmetry": 0.62, "Vzz_axis": "at 86° to its shortest bond (to O)", "isotope": "51V", "quadrupole_coupling_size_MHz": 8.48, "highest_NQR_line_MHz": 1.75}, "O1": {"Vzz_1e21_V_per_m2": 2.34, "asymmetry": 0.47, "isotope": "17O", "quadrupole_coupling_size_MHz": 1.45, "highest_NQR_line_MHz": 0.418}, "O2": {"Vzz_1e21_V_per_m2": 3.09, "asymmetry": 0.29, "isotope": "17O", "quadrupole_coupling_size_MHz": 1.91, "highest_NQR_line_MHz": 0.564}, "O3": {"Vzz_1e21_V_per_m2": 2.79, "asymmetry": 0.61, "isotope": "17O", "quadrupole_coupling_size_MHz": 1.73, "highest_NQR_line_MHz": 0.488}, "O4": {"Vzz_1e21_V_per_m2": 2.95, "asymmetry": 0.12, "isotope": "17O", "quadrupole_coupling_size_MHz": 1.83, "highest_NQR_line_MHz": 0.547}, "O5": {"Vzz_1e21_V_per_m2": 3.07, "asymmetry": 0.72, "isotope": "17O", "quadrupole_coupling_size_MHz": 1.9, "highest_NQR_line_MHz": 0.527}, "O6": {"Vzz_1e21_V_per_m2": 2.54, "asymmetry": 0.34, "isotope": "17O", "quadrupole_coupling_size_MHz": 1.57, "highest_NQR_line_MHz": 0.462}, "O7": {"Vzz_1e21_V_per_m2": 2.36, "asymmetry": 0.68, "isotope": "17O", "quadrupole_coupling_size_MHz": 1.46, "highest_NQR_line_MHz": 0.407}, "O8": {"Vzz_1e21_V_per_m2": -1.05, "asymmetry": 0.52, "isotope": "17O", "quadrupole_coupling_size_MHz": 0.653, "highest_NQR_line_MHz": 0.187}, "O9": {"Vzz_1e21_V_per_m2": -1.88, "asymmetry": 0.72, "isotope": "17O", "quadrupole_coupling_size_MHz": 1.16, "highest_NQR_line_MHz": 0.322}, "O10": {"Vzz_1e21_V_per_m2": 0.76, "asymmetry": 0.78, "isotope": "17O", "quadrupole_coupling_size_MHz": 0.469, "highest_NQR_line_MHz": 0.129}, "O11": {"Vzz_1e21_V_per_m2": 3.02, "asymmetry": 0.82, "isotope": "17O", "quadrupole_coupling_size_MHz": 1.87, "highest_NQR_line_MHz": 0.51}, "O12": {"Vzz_1e21_V_per_m2": 2.86, "asymmetry": 0.78, "isotope": "17O", "quadrupole_coupling_size_MHz": 1.77, "highest_NQR_line_MHz": 0.485}, "O13": {"Vzz_1e21_V_per_m2": 2.94, "asymmetry": 0.23, "isotope": "17O", "quadrupole_coupling_size_MHz": 1.82, "highest_NQR_line_MHz": 0.54}, "O14": {"Vzz_1e21_V_per_m2": 2.87, "asymmetry": 0.52, "isotope": "17O", "quadrupole_coupling_size_MHz": 1.78, "highest_NQR_line_MHz": 0.508}, "O15": {"Vzz_1e21_V_per_m2": 2.83, "asymmetry": 0.22, "isotope": "17O", "quadrupole_coupling_size_MHz": 1.75, "highest_NQR_line_MHz": 0.52}, "O16": {"Vzz_1e21_V_per_m2": -1.07, "asymmetry": 0.26, "isotope": "17O", "quadrupole_coupling_size_MHz": 0.664, "highest_NQR_line_MHz": 0.197}, "O17": {"Vzz_1e21_V_per_m2": 2.36, "asymmetry": 0.39, "isotope": "17O", "quadrupole_coupling_size_MHz": 1.46, "highest_NQR_line_MHz": 0.427}, "O18": {"Vzz_1e21_V_per_m2": 3.11, "asymmetry": 0.2, "isotope": "17O", "quadrupole_coupling_size_MHz": 1.92, "highest_NQR_line_MHz": 0.573}, "O19": {"Vzz_1e21_V_per_m2": 2.82, "asymmetry": 0.71, "isotope": "17O", "quadrupole_coupling_size_MHz": 1.75, "highest_NQR_line_MHz": 0.485}, "O20": {"Vzz_1e21_V_per_m2": 2.8, "asymmetry": 0.65, "isotope": "17O", "quadrupole_coupling_size_MHz": 1.74, "highest_NQR_line_MHz": 0.487}, "O21": {"Vzz_1e21_V_per_m2": -1.3, "asymmetry": 0.3, "isotope": "17O", "quadrupole_coupling_size_MHz": 0.806, "highest_NQR_line_MHz": 0.238}, "O22": {"Vzz_1e21_V_per_m2": 2.96, "asymmetry": 0.26, "isotope": "17O", "quadrupole_coupling_size_MHz": 1.83, "highest_NQR_line_MHz": 0.542}, "O23": {"Vzz_1e21_V_per_m2": 2.77, "asymmetry": 0.14, "isotope": "17O", "quadrupole_coupling_size_MHz": 1.71, "highest_NQR_line_MHz": 0.512}, "O24": {"Vzz_1e21_V_per_m2": 2.14, "asymmetry": 0.41, "isotope": "17O", "quadrupole_coupling_size_MHz": 1.33, "highest_NQR_line_MHz": 0.386}, "O25": {"Vzz_1e21_V_per_m2": 2.92, "asymmetry": 0.82, "isotope": "17O", "quadrupole_coupling_size_MHz": 1.81, "highest_NQR_line_MHz": 0.493}, "O26": {"Vzz_1e21_V_per_m2": 2.68, "asymmetry": 0.36, "isotope": "17O", "quadrupole_coupling_size_MHz": 1.66, "highest_NQR_line_MHz": 0.486}, "O27": {"Vzz_1e21_V_per_m2": -1.96, "asymmetry": 0.62, "isotope": "17O", "quadrupole_coupling_size_MHz": 1.21, "highest_NQR_line_MHz": 0.342}, "O28": {"Vzz_1e21_V_per_m2": 2.96, "asymmetry": 0.15, "isotope": "17O", "quadrupole_coupling_size_MHz": 1.83, "highest_NQR_line_MHz": 0.548}, "O29": {"Vzz_1e21_V_per_m2": -0.79, "asymmetry": 0.85, "isotope": "17O", "quadrupole_coupling_size_MHz": 0.491, "highest_NQR_line_MHz": 0.133}, "O30": {"Vzz_1e21_V_per_m2": 2.78, "asymmetry": 0.77, "isotope": "17O", "quadrupole_coupling_size_MHz": 1.72, "highest_NQR_line_MHz": 0.472}, "O31": {"Vzz_1e21_V_per_m2": 2.87, "asymmetry": 0.31, "isotope": "17O", "quadrupole_coupling_size_MHz": 1.77, "highest_NQR_line_MHz": 0.522}, "O32": {"Vzz_1e21_V_per_m2": -1.22, "asymmetry": 0.28, "isotope": "17O", "quadrupole_coupling_size_MHz": 0.756, "highest_NQR_line_MHz": 0.224}}}, "structure": {"cell": {"a": 5.937, "b": 5.945, "c": 19.711, "alpha": 89.86, "beta": 81.68, "gamma": 60.37}, "sites": [["Mg", "1a", 0, 0, 0], ["Mg", "1a", 0.0033, 0.4964, 0.499], ["Mg", "1a", 0.0691, 0.213, 0.655], ["Mg", "1a", 0.2512, 0.1223, 0.3746], ["Mg", "1a", 0.5, 0.7487, 0.2492], ["Mg", "1a", 0.5031, 0.2476, 0.7499], ["Mg", "1a", 0.5666, 0.9632, 0.9061], ["Mg", "1a", 0.7505, 0.3744, 0.124], ["V", "1a", 0.0037, 0.5004, 0.9994], ["V", "1a", 0.0639, 0.7126, 0.1574], ["V", "1a", 0.25, 0.6284, 0.8766], ["V", "1a", 0.436, 0.0356, 0.0916], ["V", "1a", 0.4378, 0.537, 0.5945], ["V", "1a", 0.4981, 0.0023, 0.4995], ["V", "1a", 0.4984, 0.2494, 0.2492], ["V", "1a", 0.4979, 0.4997, 0.9993], ["V", "1a", 0.5048, 0.7543, 0.7499], ["V", "1a", 0.5651, 0.4639, 0.4062], ["V", "1a", 0.7519, 0.8762, 0.627], ["V", "1a", 0.9345, 0.786, 0.3422], ["V", "1a", 0.9366, 0.2881, 0.8438], ["V", "1a", 0.9978, 0.7527, 0.7495], ["V", "1a", 0.9994, 0.0017, 0.4999], ["V", "1a", 0.9996, 0.2483, 0.2495], ["O", "1a", 0.1048, 0.7048, 0.5614], ["O", "1a", 0.1074, 0.2032, 0.0592], ["O", "1a", 0.1253, 0.6804, 0.0588], ["O", "1a", 0.1277, 0.9516, 0.3085], ["O", "1a", 0.1293, 0.4234, 0.31], ["O", "1a", 0.129, 0.9277, 0.8103], ["O", "1a", 0.1329, 0.4563, 0.8107], ["O", "1a", 0.136, 0.1755, 0.5539], ["O", "1a", 0.3658, 0.791, 0.9393], ["O", "1a", 0.368, 0.3335, 0.9396], ["O", "1a", 0.3681, 0.8227, 0.4393], ["O", "1a", 0.3715, 0.0671, 0.1914], ["O", "1a", 0.3721, 0.296, 0.4404], ["O", "1a", 0.3766, 0.5686, 0.6926], ["O", "1a", 0.3916, 0.543, 0.1901], ["O", "1a", 0.4062, 0.0396, 0.6883], ["O", "1a", 0.6031, 0.4557, 0.8116], ["O", "1a", 0.6072, 0.9533, 0.3092], ["O", "1a", 0.6273, 0.4298, 0.3076], ["O", "1a", 0.629, 0.6744, 0.0589], ["O", "1a", 0.6291, 0.929, 0.8053], ["O", "1a", 0.6295, 0.2013, 0.0581], ["O", "1a", 0.6321, 0.1758, 0.5618], ["O", "1a", 0.6338, 0.706, 0.561], ["O", "1a", 0.8679, 0.0759, 0.1897], ["O", "1a", 0.8675, 0.8192, 0.4425], ["O", "1a", 0.8693, 0.0406, 0.6889], ["O", "1a", 0.87, 0.5453, 0.1909], ["O", "1a", 0.8717, 0.5808, 0.6899], ["O", "1a", 0.8747, 0.3197, 0.9417], ["O", "1a", 0.8912, 0.2933, 0.4399], ["O", "1a", 0.9066, 0.7893, 0.9385]], "relaxed_in": "r²SCAN+U (U = 1 eV on V)", "starting_structure": "a calculated one from the Alexandria database"}, "ground_state": {"method": "r²SCAN+U", "program": "dft", "energy_above_hull_meV_per_atom": 52, "magnetic_order": "ferrimagnetic", "kind_of_order_is_decided_in_this_method": false}, "notes_on_the_results": {"notes": ["By Löwdin's projections, V1's d orbitals hold 3.30 electrons, and dxy + dx²−y² − (dxz + dyz)/2 − dz² is −0.58, with z along the axis of Vzz; V14's d orbitals hold 3.30 electrons, and dxy + dx²−y² − (dxz + dyz)/2 − dz² is −0.58, with z along the axis of Vzz; V9's d orbitals hold 3.31 electrons, and dxy + dx²−y² − (dxz + dyz)/2 − dz² is −0.65, with z along the axis of Vzz. These counts move charge from anions to cations, so they compare only between sites with like neighbours, and to about 0.03 electron. A positive imbalance makes Vzz more positive, but uneven p orbitals, which aren't counted, often outweigh it.", "Where the asymmetry is near 1, Vzz's sign and axis say little.", "The remaining notes are on the crystal's structure and ground state.", "The crystal's relaxation began in space group Cm with 56 atoms in the primitive cell, and didn't keep that symmetry.", "The crystal lies 52 meV per atom above another structure of this formula, one from the Materials Project in space group I4_1/a.", "The magnetic order is undecided, since the lowest states are too close to rank with confidence.", "The electrons with a U may settle in several states, and this is the lowest that a search found in this cell."]}, "run_times": {"this_property": ["r²SCAN+U single point with electric field gradients (56 atoms, 96 k-points, spin-polarised): 16 min on 16 vCPUs (Intel Xeon).", "r²SCAN+U single point (56 atoms, 96 k-points, spin-polarised): 27 min on 16 vCPUs (Intel Xeon).", "Together these used 12 vCPU-hours."]}}